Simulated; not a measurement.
{"formula": "Sr2PuS4", "space_group": "Pbam", "property": "effective masses", "method": {"name": "r²SCAN+rVV10 without spin–orbit coupling or phonons, as the bare bands' conductivity masses, averaged over each edge's carriers at 300 K", "program": "The DFT code and BoltzTraP2 26.3.1", "known_error": "We have no test on magnets or on bands as narrow as its electrons', whose masses depend strongly on the functional, and whose real carriers often hop as small polarons."}, "notes": ["A carrier's mass is the harmonic mean over directions.", "The distance to the next band is the least at one k-point, among the states within 0.1 eV of the edge.", "A density-of-states mass is that of one band with both spins which would hold as many carriers.", "The moments are held in their order, which a real crystal may have lost at 300 K. Another order, even of nearly the same energy, can halve or double a heavy mass.", "In reality an actinide's 5f bands are much changed by spin–orbit coupling and by correlation, which are left out, so the figures for any edge that is made of them are only a rough guide.", "Coordinates of k are in the reciprocal axes of the conventional cell.", "The remaining notes are on the crystal's structure and ground state.", "A partly filled 5f shell has several states in r²SCAN, and a calculation can end in one that is up to 0.1 eV per atom above the lowest, with another gap and another ranking of the magnetic orders.", "r²SCAN puts the filled 5f levels of plutonium too high and the empty ones too low, so the real gap may be much wider than r²SCAN's.", "r²SCAN+rVV10 can choose the wrong magnetic order, or give one to a crystal that really has none."], "caution": "Some of these results are doubtful; see the notes after them.", "values": {"electron_mass_mₑ": 3.5, "electron_masses_by_direction_mₑ": {"along b": 2.5, "along c": 3.3, "along a": 6.8}, "electron_density_of_states_mass_mₑ": 2.7, "effective_density_of_conduction_states_at_300_K_per_cm3": 1.1e+20, "conduction_bottom_at": "zone-boundary point k = (0, 0, 0.5)", "distance_to_the_next_conduction_band_of_its_spin_eV": 0.0, "distance_to_the_conduction_bottom_of_the_other_spin_eV": 1.34, "hole_mass_mₑ": 2.7, "hole_masses_by_direction_mₑ": {"along b": 1.7, "along c": 3.5, "along a": 4.4}, "hole_density_of_states_mass_mₑ": 1.7, "effective_density_of_valence_states_at_300_K_per_cm3": 5.4e+19, "valence_top_at": "Γ", "distance_to_the_next_valence_band_of_its_spin_eV": 0.07, "distance_to_the_valence_top_of_the_other_spin_eV": 0.6}, "structure": {"cell": {"a": 7.337, "b": 11.877, "c": 4.224}, "sites": [["Sr", "4g", 0.0839, 0.317, 0], ["Pu", "2b", 0, 0, 0.5], ["S", "4g", 0.2267, 0.0492, 0], ["S", "4h", 0.1353, 0.7946, 0.5]], "relaxed_in": "r²SCAN+rVV10", "starting_structure": "a calculated one from the Alexandria database"}, "ground_state": {"method": "r²SCAN+rVV10", "program": "dft", "energy_above_hull_meV_per_atom": 12, "magnetic_order": "ferromagnetic", "kind_of_order_is_decided_in_this_method": false}, "notes_on_the_results": {"notes": ["HSE06 puts the valence top at zone-boundary point k = (0.5, 0.5, 0), so the holes' masses may differ from these.", "The gap of these bands, 0.55 eV, is well under HSE06's, 1.65, so their edges may be other states than the real ones, or have other shapes.", "The remaining notes are on the crystal's structure and ground state.", "The ground state's moments on plutonium are the spins alone, without the orbital moments that spin–orbit coupling brings. The real moments on plutonium, and their order, may be quite different, or they may vanish.", "The magnetic order is undecided, since the lowest states are too close to rank with confidence.", "The gap depends on the order: in r²SCAN+rVV10 and on the same k-points, another state, with opposed spins and no net moment, has a gap that is 0.14 eV wider."]}, "run_times": {"this_property": ["r²SCAN+rVV10 single point with band energies, 7 runs (14 atoms, 120 k-points, spin-polarised): from 16 s (bands at 1 k-point) to 1.9 min (bands at 320 k-points) on 16 vCPUs, summing to 6.4 min.", "BoltzTraP2, band interpolation and Boltzmann transport (14 atoms, 10 bands, 584 irreducible k-points): 15 s on 4 vCPUs (Intel Xeon).", "Together these used 1.7 vCPU-hours."]}}